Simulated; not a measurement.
{"series": "The ions of MCl(PMe3), in the gas", "what_changes": "the central atom, M", "about": "These values are gathered from the members' own records, and the series may have further members that aren't given here. A pair of members is compared in the methods that have both. The methods disagree on it if two put it in opposite orders, each by more than any stated margin, and it's otherwise too close to tell if one is within that margin. Signs are counted likewise. A percentage is null where the mean size is within the margin. Agreement between methods doesn't show that they're right.", "quantities": [{"quantity": "the vertical ionisation energy, in eV", "methods_and_checks": ["Single points in PySCF, in a triple-zeta basis with diffuse functions (quadruple zeta for CCSD(T)), on ωB97X-D3(BJ) structures, with a shared spin–orbit shift and, unless the value is vertical, zero-point energy. A member may never have been made. The check that follows covers only the members that are marked as within it. On 24 measured vertical ionisation energies of transition metals' compounds (d⁰ and d¹⁰ halides and oxides, metallocenes and two carbonyls), ωB97M-V is off by a mean of 0.22 eV (2.3%), which passes the limit of 5% that was set beforehand, as do its trends."], "members": [{"member": "MoCl(PMe3)", "ωB97M-V": 7.09, "PBE0-D3(BJ)": 7.21, "r²SCAN-D4": 7.38, "B2GP-PLYP-D3(BJ)": 7.18, "CCSD(T)": 7.31}, {"member": "CuCl(PMe3)", "note": "The double hybrid lies 0.70 eV outside the other functionals' range for this value. Either side may be wrong, as where one determinant describes a species badly. In B2GP-PLYP-D3(BJ), CuCl(PMe3)⁺ at the neutral's structure slid away from the electronic state that it started in.", "ωB97M-V": 8.81, "PBE0-D3(BJ)": 8.61, "r²SCAN-D4": 8.52, "B2GP-PLYP-D3(BJ)": 9.51, "CCSD(T)": 9.11}, {"member": "AgCl(PMe3)", "ωB97M-V": 9.02, "PBE0-D3(BJ)": 8.86, "r²SCAN-D4": 8.72, "B2GP-PLYP-D3(BJ)": 8.98, "CCSD(T)": 9.05}, {"member": "AuCl(PMe3)", "ωB97M-V": 9.05, "PBE0-D3(BJ)": 8.9, "r²SCAN-D4": 8.84, "B2GP-PLYP-D3(BJ)": 9.04, "CCSD(T)": 9.11}], "agreement": {"margin": 0.05, "all methods": {"on_each_member's_sign": {"agree": 4, "disagree": 0}, "on_each_pair's_order": {"agree": 3, "disagree": 2, "too_close_to_tell": 1}}, "PBE0-D3(BJ) against ωB97M-V": {"on_each_member's_sign": {"agree": 4, "disagree": 0}, "on_each_pair's_order": {"agree": 5, "disagree": 0, "too_close_to_tell": 1}, "mean_difference": -0.0975, "mean_absolute_difference_as_percent_of_the_mean_size": 1.9, "mean_absolute_difference_in_changes_between_members_as_percent_of_their_mean_size": 15.9}, "r²SCAN-D4 against ωB97M-V": {"on_each_member's_sign": {"agree": 4, "disagree": 0}, "on_each_pair's_order": {"agree": 5, "disagree": 0, "too_close_to_tell": 1}, "mean_difference": -0.128, "mean_absolute_difference_as_percent_of_the_mean_size": 3.2, "mean_absolute_difference_in_changes_between_members_as_percent_of_their_mean_size": 30.4}, "B2GP-PLYP-D3(BJ) against ωB97M-V": {"on_each_member's_sign": {"agree": 4, "disagree": 0}, "on_each_pair's_order": {"agree": 3, "disagree": 2, "too_close_to_tell": 1}, "mean_difference": 0.185, "mean_absolute_difference_as_percent_of_the_mean_size": 2.5, "mean_absolute_difference_in_changes_between_members_as_percent_of_their_mean_size": 38.1}, "CCSD(T) against ωB97M-V": {"on_each_member's_sign": {"agree": 4, "disagree": 0}, "on_each_pair's_order": {"agree": 3, "disagree": 1, "too_close_to_tell": 2}, "mean_difference": 0.152, "mean_absolute_difference_as_percent_of_the_mean_size": 1.8, "mean_absolute_difference_in_changes_between_members_as_percent_of_their_mean_size": 15.9}}}, {"quantity": "the adiabatic ionisation energy, in eV", "methods_and_checks": ["Single points in PySCF, in a triple-zeta basis with diffuse functions (quadruple zeta for CCSD(T)), on ωB97X-D3(BJ) structures, with a shared spin–orbit shift and, unless the value is vertical, zero-point energy. A member may never have been made. Each ion has the lowest form that any start reached. Other isomers weren't searched for, and may lie lower. The check that follows covers only the members that are marked as within it. On 23 measured adiabatic ionisation energies of transition metals' compounds (small oxides, carbonyls, Cp compounds and three monofluorides), ωB97M-V is off by a mean of 0.22 eV (2.9%), which passes the limit of 5% that was set beforehand, as do its trends."], "members": [{"member": "MoCl(PMe3)", "ωB97M-V": 6.41, "PBE0-D3(BJ)": 6.41, "r²SCAN-D4": 6.43, "B2GP-PLYP-D3(BJ)": 6.4, "CCSD(T)": 6.57}, {"member": "CuCl(PMe3)", "note": "The double hybrid lies 0.75 eV outside the other functionals' range for this value. Either side may be wrong, as where one determinant describes a species badly.", "ωB97M-V": 8.51, "PBE0-D3(BJ)": 8.31, "r²SCAN-D4": 8.28, "B2GP-PLYP-D3(BJ)": 9.26, "CCSD(T)": 8.83}, {"member": "AgCl(PMe3)", "ωB97M-V": 8.66, "PBE0-D3(BJ)": 8.49, "r²SCAN-D4": 8.45, "B2GP-PLYP-D3(BJ)": 8.67, "CCSD(T)": 8.84}, {"member": "AuCl(PMe3)", "ωB97M-V": 8.89, "PBE0-D3(BJ)": 8.68, "r²SCAN-D4": 8.59, "B2GP-PLYP-D3(BJ)": 8.86, "CCSD(T)": 9.0}], "agreement": {"margin": 0.05, "all methods": {"on_each_member's_sign": {"agree": 4, "disagree": 0}, "on_each_pair's_order": {"agree": 4, "disagree": 2}}, "PBE0-D3(BJ) against ωB97M-V": {"on_each_member's_sign": {"agree": 4, "disagree": 0}, "on_each_pair's_order": {"agree": 6, "disagree": 0}, "mean_difference": -0.145, "mean_absolute_difference_as_percent_of_the_mean_size": 1.8, "mean_absolute_difference_in_changes_between_members_as_percent_of_their_mean_size": 8.7}, "r²SCAN-D4 against ωB97M-V": {"on_each_member's_sign": {"agree": 4, "disagree": 0}, "on_each_pair's_order": {"agree": 6, "disagree": 0}, "mean_difference": -0.18, "mean_absolute_difference_as_percent_of_the_mean_size": 2.3, "mean_absolute_difference_in_changes_between_members_as_percent_of_their_mean_size": 12.9}, "B2GP-PLYP-D3(BJ) against ωB97M-V": {"on_each_member's_sign": {"agree": 4, "disagree": 0}, "on_each_pair's_order": {"agree": 4, "disagree": 2}, "mean_difference": 0.18, "mean_absolute_difference_as_percent_of_the_mean_size": 2.5, "mean_absolute_difference_in_changes_between_members_as_percent_of_their_mean_size": 31.1}, "CCSD(T) against ωB97M-V": {"on_each_member's_sign": {"agree": 4, "disagree": 0}, "on_each_pair's_order": {"agree": 5, "disagree": 0, "too_close_to_tell": 1}, "mean_difference": 0.192, "mean_absolute_difference_as_percent_of_the_mean_size": 2.4, "mean_absolute_difference_in_changes_between_members_as_percent_of_their_mean_size": 8.6}}}, {"quantity": "the adiabatic electron affinity, in eV", "methods_and_checks": ["Single points in PySCF, in a triple-zeta basis with diffuse functions (quadruple zeta for CCSD(T)), on ωB97X-D3(BJ) structures, with a shared spin–orbit shift and, unless the value is vertical, zero-point energy. A member may never have been made. Each ion has the lowest form that any start reached. Other isomers weren't searched for, and may lie lower. The check that follows covers only the members that are marked as within it. On 36 measured adiabatic electron affinities of transition metals' compounds (mostly oxides and carbonyls, with only two halides), ωB97M-V is off by a mean of 0.20 eV (9.8%), which passes the limit of 12% that was set beforehand, as do its trends."], "members": [{"member": "MoCl(PMe3)", "note": "In the reference determinant of B2GP-PLYP-D3(BJ), MoCl(PMe3)⁻ is a mixture of spins (⟨S²⟩ is 6.79, against 6.00 for a pure quintet), which makes B2GP-PLYP-D3(BJ) less sure. In B2GP-PLYP-D3(BJ), MoCl(PMe3)⁻ slid away from the electronic state that it started in.", "ωB97M-V": 0.48, "PBE0-D3(BJ)": 0.25, "r²SCAN-D4": 0.26, "B2GP-PLYP-D3(BJ)": 0.16, "CCSD(T)": 0.48}, {"member": "CuCl(PMe3)", "note": "In ωB97M-V the anion lies above the neutral and a free electron, so it's at best metastable.", "ωB97M-V": -0.58, "PBE0-D3(BJ)": -0.5, "r²SCAN-D4": -0.49, "B2GP-PLYP-D3(BJ)": -0.68, "CCSD(T)": -0.62}, {"member": "AgCl(PMe3)", "note": "AgCl(PMe3)⁻ has 1 stretched or broken Ag–P bond (4.96 Å). Without the long bond, its pieces are AgCl (Hirshfeld charge -0.84) and C3H9P (Hirshfeld charge -0.16). So this value isn't comparable with an intact ion's. In ωB97M-V the anion lies above the neutral and a free electron, so it's at best metastable.", "ωB97M-V": -0.01, "PBE0-D3(BJ)": -0.02, "r²SCAN-D4": -0.04, "B2GP-PLYP-D3(BJ)": -0.14, "CCSD(T)": -0.01}, {"member": "AuCl(PMe3)", "note": "AuCl(PMe3)⁻ has 1 stretched or broken Au–P bond (4.69 Å). Without the long bond, its pieces are AuCl (Hirshfeld charge -0.82) and C3H9P (Hirshfeld charge -0.18). So this value isn't comparable with an intact ion's. In ωB97M-V the anion lies above the neutral and a free electron, so it's at best metastable.", "ωB97M-V": -0.57, "PBE0-D3(BJ)": -0.64, "r²SCAN-D4": -0.64, "B2GP-PLYP-D3(BJ)": -0.75, "CCSD(T)": -0.57}], "agreement": {"margin": 0.05, "all methods": {"on_each_member's_sign": {"agree": 3, "disagree": 0, "too_close_to_tell": 1}, "on_each_pair's_order": {"agree": 5, "disagree": 0, "too_close_to_tell": 1}}, "PBE0-D3(BJ) against ωB97M-V": {"on_each_member's_sign": {"agree": 3, "disagree": 0, "too_close_to_tell": 1}, "on_each_pair's_order": {"agree": 5, "disagree": 0, "too_close_to_tell": 1}, "mean_difference": -0.0575, "mean_absolute_difference_as_percent_of_the_mean_size": 23.8, "mean_absolute_difference_in_changes_between_members_as_percent_of_their_mean_size": 26.5}, "r²SCAN-D4 against ωB97M-V": {"on_each_member's_sign": {"agree": 3, "disagree": 0, "too_close_to_tell": 1}, "on_each_pair's_order": {"agree": 5, "disagree": 0, "too_close_to_tell": 1}, "mean_difference": -0.0575, "mean_absolute_difference_as_percent_of_the_mean_size": 25.0, "mean_absolute_difference_in_changes_between_members_as_percent_of_their_mean_size": 25.9}, "B2GP-PLYP-D3(BJ) against ωB97M-V": {"on_each_member's_sign": {"agree": 3, "disagree": 0, "too_close_to_tell": 1}, "on_each_pair's_order": {"agree": 5, "disagree": 0, "too_close_to_tell": 1}, "mean_difference": -0.183, "mean_absolute_difference_as_percent_of_the_mean_size": 44.5, "mean_absolute_difference_in_changes_between_members_as_percent_of_their_mean_size": 19.0}, "CCSD(T) against ωB97M-V": {"on_each_member's_sign": {"agree": 3, "disagree": 0, "too_close_to_tell": 1}, "on_each_pair's_order": {"agree": 5, "disagree": 0, "too_close_to_tell": 1}, "mean_difference": -0.01, "mean_absolute_difference_as_percent_of_the_mean_size": 2.4, "mean_absolute_difference_in_changes_between_members_as_percent_of_their_mean_size": 3.2}}}, {"quantity": "the peak of the total cross section for ionisation by electrons, in Å²", "methods_and_checks": ["The binary-encounter-Bethe (BEB) model, on PySCF's Hartree–Fock orbitals with its threshold moved to DFT's ionisation energy, or on G₀W₀'s levels from ωB97X-D3(BJ). Both have core potentials beyond Ne. On 1 measured peak cross section of a transition metal's compound, BEB on Hartree–Fock's levels is off by 0.30 Å² (2.0%), but that is too few to judge."], "members": [{"member": "MoCl(PMe3)", "BEB on Hartree–Fock's levels": 21.0, "BEB on G₀W₀'s levels": 24.4}, {"member": "CuCl(PMe3)", "BEB on Hartree–Fock's levels": 17.2, "BEB on G₀W₀'s levels": 19.6}, {"member": "AgCl(PMe3)", "BEB on Hartree–Fock's levels": 20.1, "BEB on G₀W₀'s levels": 22.7}, {"member": "AuCl(PMe3)", "BEB on Hartree–Fock's levels": 20.9, "BEB on G₀W₀'s levels": 23.7}], "agreement": {"BEB on G₀W₀'s levels against BEB on Hartree–Fock's levels": {"on_each_member's_sign": {"agree": 4, "disagree": 0}, "on_each_pair's_order": {"agree": 6, "disagree": 0}, "mean_difference": 2.8, "mean_absolute_difference_as_percent_of_the_mean_size": 14.1, "mean_absolute_difference_in_changes_between_members_as_percent_of_their_mean_size": 26.2}}}, {"quantity": "the mean static electronic polarisability, in Å³", "methods_and_checks": ["ωB97M-V without its VV10 term, in PySCF, with all electrons in x2c-TZVPPall and diffuse functions. The polarisability is the electronic part alone, from the dipole in small static fields. The check that follows covers only the members that are marked as within it. On 16 measured polarisabilities (of hydrides, halides, three metallocenes and OsO4), ωB97M-V is off by a mean of 0.31 Å³ (3.6%), which passes the limit of 6% that was set beforehand, as do its trends."], "members": [{"member": "MoCl(PMe3)", "ωB97M-V": 19.4}, {"member": "CuCl(PMe3)", "ωB97M-V": 15.3}, {"member": "AgCl(PMe3)", "ωB97M-V": 16.2}, {"member": "AuCl(PMe3)", "ωB97M-V": 16.7}]}]}